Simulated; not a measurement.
{"formula": "In6S7", "space_group": "P2_1/m", "property": "the gap and the moments in a hybrid functional", "method": {"name": "a hybrid functional, starting from the crystal as relaxed in r²SCAN", "program": "dft", "settings": {"hybrid": "PBE0"}, "run_in": "PBE0", "as_run": ["The DFT code calculated the crystal as relaxed in r²SCAN, with no atom moved, in PBE0, which has 25% exact exchange at every range, with the rest of exchange and correlation from PBE."], "in_general": "Bands and any moments are made self-consistent in the hybrid from the ground state's magnetic order, with atoms held and without spin–orbit coupling. The less a crystal screens, the more exact exchange it needs. In our tests against 125 nonmagnetic solids' measured gaps, HSE06 was mostly nearer where PBE0 gave under 5 eV, which averaged 0.5 too wide. PBE0 was nearer above. Beyond 6.5 eV both fell short. The DFT code gives the levels and the moments, and our own scripts find the band edges among them."}, "notes": ["The DFT code calculated the crystal as relaxed in r²SCAN, with no atom moved, in PBE0, which has 25% exact exchange at every range, with the rest of exchange and correlation from PBE."], "values": {"band_gap_by_PBE0_in_eV": 1.43}, "structure": {"cell": {"a": 9.168, "b": 3.906, "c": 17.39, "beta": 101.98}, "sites": [["In", "2e", 0.0239, 0.25, 0.1035], ["In", "2e", 0.0711, 0.25, 0.6238], ["In", "2e", 0.327, 0.25, 0.9689], ["In", "2e", 0.4719, 0.25, 0.7768], ["In", "2e", 0.6442, 0.25, 0.4531], ["In", "2e", 0.8172, 0.25, 0.6875], ["S", "2e", 0.1163, 0.25, 0.8485], ["S", "2e", 0.1671, 0.25, 0.4971], ["S", "2e", 0.2381, 0.25, 0.2286], ["S", "2e", 0.537, 0.25, 0.0894], ["S", "2e", 0.5583, 0.25, 0.5898], ["S", "2e", 0.7511, 0.25, 0.324], ["S", "2e", 0.8313, 0.25, 0.9675]], "relaxed_in": "r²SCAN", "starting_structure": "a measured one from the Crystallography Open Database"}, "notes_on_the_results": {"notes": ["Band gap (PBE0): 1.43 eV, direct, at the zone-boundary point k = (0, 0, 0.5). r²SCAN's own gap is 0.46 eV, and direct. Here k is in the reciprocal axes of the conventional cell."]}, "run_times": {"this_calculation": ["PBE0 single point (26 atoms, 30 k-points): 60 s on 32 vCPUs (Intel Xeon).", "PBE0 single point with band energies (26 atoms, 30 k-points, bands at 4 k-points): 1.7 min on 32 vCPUs (Intel Xeon).", "Together these used 85 vCPU-minutes."]}}